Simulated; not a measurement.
{"formula": "GdDyCCl2", "space_group": "P3m1", "property": "refractive index and optical absorption", "method": {"name": "r²SCAN+rVV10 by independent particles, moved to HSE06's gap, without excitons, local fields, phonons or spin–orbit coupling", "program": "our DFT code", "known_error": "We have no test on magnets or with 4f electrons held in the core, and in our tests on 54 other crystals with direct gaps over 1.2 eV, it missed the refractive index measured below the gap by 3% on average."}, "notes": ["Spin–orbit coupling, which is left out, may lower the onsets.", "The onsets share the error of HSE06's gap. In our tests on six semiconductors with 4f electrons in the core, HSE06's gap was narrower than the measured one, mostly an edge of absorption, by 0.35 eV on average and by up to 0.6.", "The remaining notes are on the crystal's structure and ground state.", "Dy is calculated as trivalent, with its 4f electrons held in the core, so their moment and levels are left out. Its PAW file is pslibrary's, regenerated with an added f projector that was set by agreement with VASP.", "Dy is really divalent in salts such as its diiodide, but is held trivalent here. So this crystal may really lie above a mixture that holds Dy²⁺.", "r²SCAN+rVV10 can choose the wrong magnetic order, or give one to a crystal that really has none."], "caution": "The crystal's structure or ground state is in some doubt; see the notes after the results.", "values": {"refractive_index_at_long_wavelengths": 2.64, "electronic_permittivity": 6.99, "refractive_index_at_589_nm": 2.43, "refractive_index_at_589_nm_by_polarisation": {"across c": 2.42, "along c": 2.57}, "birefringence_at_long_wavelengths": 0.413, "birefringence_at_589_nm": 0.15, "abbe_number": null, "onset_of_direct_absorption_at_1_per_μm_eV": 1.31, "onset_above_band_gap_eV": 0.04, "onset_of_direct_absorption_at_10_per_μm_eV": 1.4, "direct_absorption_at_589_nm_per_μm": 19, "efficiency_of_an_ideal_solar_cell_0.5_μm_thick_by_direct_absorption_percent": 32.2}, "structure": {"cell": {"a": 3.717, "c": 9.188}, "sites": [["Gd", "1a", 0, 0, 0], ["Dy", "1b", "1/3", "2/3", 0.2953], ["C", "1c", "2/3", "1/3", 0.1494], ["Cl", "1a", 0, 0, 0.482], ["Cl", "1b", "1/3", "2/3", 0.8076]], "relaxed_in": "r²SCAN+rVV10", "starting_structure": "a calculated one from the Open Quantum Materials Database"}, "ground_state": {"method": "r²SCAN+rVV10", "program": "our DFT code", "energy_above_hull_meV_per_atom": 9, "magnetic_order_without_the_4f_moments_of_Dy": "ferromagnetic", "kind_of_order_is_decided_in_this_method": false}, "notes_on_the_results": {"notes": ["Every transition is moved up by 0.47 eV, which makes the least direct gap 1.31 eV, as in HSE06. The band gap in HSE06 is 1.28 eV, and without phonons nothing is absorbed between the two.", "The transition across r²SCAN+rVV10's least direct gap, at M, is allowed: its Kane energy 2|p|²/m is 1.12 eV, as a mean over polarisations (1.7 across c and 0.00 along c).", "Some polarisation reaches 1 per μm at 1.31 eV, and at 1.64 eV all of them do, a spread of 0.32 eV. By axis, it is first reached at 1.31 eV across c and 1.64 eV along c.", "Up to 8 eV, the mean ε₂, smoothed by 0.1 eV, has peaks of 5.0 at 1.9 eV, 3.9 at 3.0 eV and 5.9 at 6.9 eV.", "Light of 589 nm lies above the direct gap, so the index there is the real part of a complex one, which we haven't tested and which can change fast with the wavelength. The mean index doesn't rise from 656 nm to 486, where it is 2.74 and 2.36, so it has no Abbe number.", "Sunlight (AM1.5G) offers 36.3 mA/cm² above the band gap of 1.28 eV, of which a film 500 nm thick on a mirror, with no reflection at its front, absorbs 35.5. With only the radiative loss of a perfect absorber with that gap, a film's efficiency would be 32.2%.", "In a magnet one shift for all transitions is crude, and those within an ion's own shell, which colour many such crystals, are missing. Local fields would lower the index and the absorption most for light polarised perpendicular to its layers. In our tests on four layered semiconductors, that index less the one within the layers was 0.2 to 0.6 too high, so a large birefringence may be half the real one, and a small one many times too small or of the wrong sign. The 4f electrons of Dy are held in the core, so every transition from or to them is missing, and the real crystal can absorb light below these onsets. r²SCAN+rVV10 misplaces the f levels of Gd, so the transitions from or to them are unreliable.", "The remaining notes are on the crystal's structure and ground state.", "The magnetic order is undecided, since the lowest states are too close to rank with confidence.", "The gap depends on the order: in r²SCAN+rVV10 and on the same k-points, another state, with opposed spins and no net moment, has a gap that is 0.06 eV wider.", "At its size, the gap in r²SCAN+rVV10 is typically 20 to 40% too narrow, by our tests, and can be under half the real one."]}, "run_times": {"this_property": ["Our DFT code, HSE06 single point, 2 runs (5 atoms, 72 k-points, spin-polarised): 25 to 26 s each on 16 vCPUs (Intel Xeon).", "Our DFT code, PBEsol+U single point (5 atoms, 36 k-points, spin-polarised): 7 s on 4 vCPUs (Intel Xeon).", "Our DFT code, r²SCAN+rVV10 single point with independent-particle optics (5 atoms, 576 k-points, 66 bands, k·p interpolation between the k-points, spin-polarised): 78 s on 4 vCPUs (Intel Xeon).", "Our DFT code, r²SCAN+rVV10 single point with independent-particle optics (5 atoms, 576 k-points, 1 k-point for the optics, 25 empty bands, spin-polarised): 2.1 min on 4 vCPUs (Intel Xeon).", "Together these used 28 vCPU-minutes."]}}